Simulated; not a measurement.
{"material": "amorphous C₄₃H₂₉N₁₅Si₁₃ at 1.940 g/cm³", "family": "covalent amorphous films", "design": {"base": "C", "second": "H", "second_percent": 29, "third": "Si", "third_percent": 13, "fourth": "N", "fourth_percent": 15, "packing": 71}, "nominal_atomic_percent": {"C": 43.0, "H": 29.0, "N": 15.0, "Si": 13.0}, "method": "One cell of this glass, which learned potentials quenched from the melt and DFT then relaxed. One cell's values scatter about the glass's. Springs hindered gas molecules from forming while it was hot, and where there is Si they also hinder any O from bonding to C or H. The density is an input. So fast a quench leaves far more dangling bonds than a real film has, and the composition may really crystallise or unmix. VASP then calculated the cells in r²SCAN+rVV10 at one k-point, without spin. A learned potential proposes how the ions follow a strain or a field, and directions in which it slides are pinned. That can leave one cell's modulus a fifth too high. The moduli are Voigt's averages, an upper bound. Neighbours are counted within 0.4 Å of the sum of their covalent radii but not across four-membered rings, and their means are over the atoms other than hydrogen. The mean bond length averages each kind of bond's median, and leaves out bonds to hydrogen. The formation energy is from the elements' crystals and molecules, with no correction. The electrons' responses are plain r²SCAN's. The spectrum is of independent electrons on a finer mesh, with the empty bands raised by HSE06's shift. The index is at 633 nm, from ε∞ in a finite field, with that spectrum's dispersion.", "check_against_measurements": {"summary": "Against measurements on deposited films, at their measured densities, this method's mean error, and its root-mean-square error in a change, were: Young's modulus 15% high and 31% (9 cases, and 4 with no value); index 31% high and 76% (10 cases, and 7 with no value); dielectric constant κ 4% low and 23% (13 cases, and 1 with no value). Over amorphous materials of all sorts, they were 1% high and 2% for 50 bond lengths, and 1% high and 13% for 53 coordination numbers. The index did no better than predicting no change. No formation energy or thermal conductivity was compared.", "properties": {"Young's modulus": {"bar": "missed, with an error in a change of 31%, against a bar of 22% and 143% for predicting no change", "least_change_taken_as_resolved": "37%"}, "dielectric constant κ": {"bar": "missed, with an error in a change of 23%, against a bar of 15% and 40% for predicting no change", "least_change_taken_as_resolved": "27%"}, "mean bond length": {"bar": "missed, with an error in a change of 2.7% among films, against a bar of 2% and 22% for predicting no change", "least_change_taken_as_resolved": "4%"}, "mean coordination number": {"bar": "missed, with an error in a change of 13% (15% among films), against a bar of 10% and 69% for predicting no change", "least_change_taken_as_resolved": "17%"}}, "failed": {"refractive index": "an error in a change of 76%, against a bar of 3.5% and 18% for predicting no change"}}, "atoms_in_the_cell": {"C": 53, "H": 36, "N": 18, "Si": 16}, "density_g_per_cm3": 1.94, "youngs_modulus_gpa": 92.884, "mean_coordination": 3.264, "mean_bond_length_angstrom": 1.597, "formation_energy_ev_per_atom": -0.088, "pressure_gpa": 0.369, "bulk_modulus_gpa": 71.209, "shear_modulus_gpa": 36.209, "failures": [], "structure_from_the_learned_potential": {"cubic_cell_side_angstrom": 10.556, "positions_angstrom": {"C": [[0.124, 5.1, 10.104], [3.386, 4.65, 3.091], [1.118, 3.735, 2.894], [5.485, 5.924, 3.111], [9.298, 1.819, 7.34], [2.849, 5.531, 4.069], [1.492, 5.481, 4.453], [2.462, 10.403, 2.569], [4.026, 6.363, 9.025], [0.59, 4.64, 3.857], [0.07, 10.021, 1.658], [9.096, 6.49, 1.852], [9.686, 4.588, 4.283], [5.278, 2.925, 8.281], [4.35, 0.487, 7.812], [6.514, 6.947, 1.254], [4.626, 4.083, 8.712], [2.094, 1.237, 5.41], [1.284, 0.548, 9.24], [10.287, 1.117, 6.5], [2.73, 5.987, 9.518], [1.886, 1.842, 9.413], [0.961, 1.672, 6.268], [2.229, 8.309, 10.153], [4.773, 4.777, 2.685], [7.023, 8.55, 9.96], [4.42, 1.723, 8.644], [9.839, 7.394, 10.178], [4.963, 5.445, 8.649], [2.456, 3.735, 2.543], [0.445, 6.444, 10.144], [6.789, 6.278, 2.449], [2.402, 4.62, 9.567], [0.888, 2.764, 9.758], [4.854, 6.907, 3.986], [8.76, 5.809, 4.151], [8.781, 7.104, 0.644], [0.217, 2.743, 2.26], [5.307, 3.494, 1.97], [3.365, 3.705, 9.214], [5.914, 3.192, 0.674], [1.101, 4.144, 9.864], [1.761, 6.905, 9.934], [3.321, 8.366, 0.656], [7.458, 7.497, 0.403], [1.287, 10.223, 2.098], [9.395, 2.512, 8.52], [3.17, 2.327, 9.165], [8.611, 6.613, 5.211], [10.5, 0.606, 9.458], [3.637, 6.592, 4.526], [10.142, 2.051, 9.731], [8.149, 6.145, 2.825]], "H": [[4.293, 10.09, 8.329], [9.673, 4.322, 5.344], [5.942, 5.751, 8.319], [4.253, 7.413, 8.903], [10.316, 2.104, 3.022], [3.174, 7.253, 5.261], [9.646, 4.808, 10.249], [9.177, 6.279, 6.091], [4.32, 2.474, 4.632], [0.756, 2.12, 1.559], [1.819, 10.268, 8.853], [3.975, 2.999, 6.1], [4.196, 7.862, 0.259], [9.961, 3.247, 1.739], [6.981, 8.178, 8.939], [10.502, 9.841, 0.598], [5.819, 7.995, 7.173], [9.485, 2.217, 0.034], [10.259, 8.37, 10.397], [3.03, 7.752, 1.521], [8.028, 3.006, 2.317], [2.625, 8.684, 9.212], [8.527, 6.858, 8.617], [6.254, 6.528, 6.583], [2.754, 3.042, 1.768], [5.475, 7.096, 1.027], [1.414, 8.968, 10.398], [1.167, 6.184, 5.219], [5.991, 8.823, 10.207], [10.142, 6.315, 2.077], [1.132, 2.635, 6.752], [2.372, 2.121, 4.831], [4.603, 2.695, 2.208], [8.604, 3.227, 8.739], [9.204, 3.766, 3.774], [6.56, 3.962, 0.255]], "N": [[6.528, 1.103, 3.336], [0.771, 8.907, 7.661], [4.544, 2.297, 5.613], [3.894, 9.805, 5.006], [9.5, 10.18, 9.292], [0.909, 9.32, 4.982], [5.221, 9.355, 2.546], [6.468, 2.913, 7.555], [8.873, 9.155, 6.513], [9.265, 7.5, 8.846], [7.059, 0.945, 9.322], [6.823, 3.588, 4.609], [8.955, 10.51, 4.096], [6.61, 7.415, 6.919], [6.969, 1.037, 6.038], [6.728, 9.142, 4.744], [7.842, 10.412, 1.328], [5.053, 0.488, 0.79]], "Si": [[2.259, 10.235, 4.426], [5.161, 8.781, 4.158], [1.575, 8.324, 6.382], [7.924, 10.2, 10.073], [9.736, 8.9, 8.027], [3.938, 9.867, 1.518], [6.816, 2.841, 3.137], [9.098, 10.3, 2.452], [9.993, 10.088, 5.528], [5.636, 1.627, 10.178], [7.481, 1.47, 7.647], [7.278, 0.206, 4.628], [7.686, 8.11, 5.77], [6.221, 0.082, 2.006], [3.852, 0.623, 6.135], [6.313, 2.645, 5.826]]}}, "structure_relaxed_by_dft": {"cubic_cell_side_angstrom": 10.556, "positions_angstrom": {"C": [[0.181, 5.075, 10.206], [3.27, 4.718, 2.95], [1.053, 3.651, 2.922], [5.4, 5.979, 3.034], [9.345, 1.822, 7.382], [2.666, 5.739, 3.737], [1.302, 5.71, 4.088], [2.439, 10.395, 2.49], [4.072, 6.361, 9.093], [0.477, 4.679, 3.723], [0.112, 9.391, 1.943], [9.036, 6.426, 1.814], [9.604, 4.594, 4.236], [5.337, 2.929, 8.317], [4.446, 0.464, 7.786], [6.485, 6.991, 1.209], [4.685, 4.086, 8.777], [2.099, 1.267, 5.393], [1.352, 0.525, 9.323], [10.326, 1.117, 6.529], [2.785, 5.979, 9.62], [1.955, 1.82, 9.524], [0.979, 1.703, 6.276], [2.236, 8.325, 10.119], [4.675, 4.843, 2.587], [7.041, 8.585, 9.927], [4.415, 1.724, 8.572], [9.857, 7.374, 10.184], [5.016, 5.452, 8.711], [2.387, 3.689, 2.539], [0.48, 6.431, 10.203], [6.728, 6.308, 2.407], [2.471, 4.608, 9.689], [0.973, 2.734, 9.894], [4.752, 7.017, 3.822], [8.67, 5.808, 4.135], [8.762, 7.078, 0.614], [0.215, 2.495, 2.487], [5.184, 3.61, 1.826], [3.429, 3.696, 9.283], [5.932, 3.334, 0.662], [1.175, 4.124, 9.996], [1.796, 6.901, 9.992], [3.392, 8.474, 0.543], [7.453, 7.521, 0.368], [1.286, 9.94, 2.121], [9.454, 2.442, 8.601], [3.234, 2.314, 9.187], [8.504, 6.597, 5.214], [0.009, 0.572, 9.565], [3.432, 6.834, 4.144], [10.22, 2.031, 9.822], [8.079, 6.14, 2.801]], "H": [[4.238, 10.101, 8.336], [9.655, 4.325, 5.299], [5.981, 5.768, 8.336], [4.281, 7.41, 8.924], [10.477, 1.907, 3.366], [2.925, 7.562, 4.767], [9.703, 4.763, 10.337], [9.071, 6.249, 6.091], [4.252, 2.554, 4.691], [0.761, 1.864, 1.786], [1.879, 10.261, 8.89], [3.984, 2.964, 6.227], [4.287, 8.052, 0.098], [9.855, 2.844, 2.008], [7.006, 8.227, 8.896], [0.079, 8.299, 1.991], [5.744, 8.237, 7.159], [9.554, 2.209, 0.12], [10.235, 8.369, 10.43], [3.21, 7.845, 1.434], [7.993, 3.18, 2.246], [2.571, 8.66, 9.136], [8.647, 6.77, 8.562], [6.052, 6.699, 6.644], [2.709, 2.905, 1.86], [5.449, 7.162, 0.968], [1.409, 8.97, 10.381], [0.906, 6.54, 4.667], [6.01, 8.883, 10.165], [10.07, 6.169, 2.023], [1.158, 2.673, 6.758], [2.396, 2.154, 4.823], [4.529, 2.767, 2.065], [8.604, 3.08, 8.874], [9.121, 3.752, 3.755], [6.596, 4.121, 0.296]], "N": [[6.613, 1.158, 3.281], [0.781, 8.947, 7.643], [4.533, 2.321, 5.645], [3.928, 9.885, 4.922], [9.555, 10.167, 9.326], [0.973, 9.306, 5.002], [5.214, 9.47, 2.484], [6.496, 2.94, 7.52], [8.875, 9.141, 6.502], [9.309, 7.48, 8.836], [7.112, 0.971, 9.302], [6.723, 3.645, 4.56], [9.02, 10.499, 4.076], [6.479, 7.583, 6.9], [7.057, 1.111, 5.97], [6.755, 9.18, 4.658], [7.918, 10.439, 1.305], [5.12, 0.614, 0.752]], "Si": [[2.26, 10.275, 4.384], [5.163, 8.862, 4.087], [1.712, 8.367, 6.454], [7.975, 10.213, 10.052], [9.761, 8.901, 8.032], [3.953, 9.999, 1.422], [6.862, 2.87, 3.13], [9.155, 10.188, 2.434], [10.049, 10.069, 5.557], [5.699, 1.7, 10.095], [7.529, 1.517, 7.615], [7.349, 0.234, 4.586], [7.637, 8.143, 5.762], [6.275, 0.137, 1.956], [3.837, 0.617, 6.142], [6.291, 2.665, 5.806]]}}, "run_times": ["melt and quenches on learned NEPs in LAMMPS, and an anneal on PET-MAD-S 1.6, 6 runs (123 to 128 atoms): 8,008 to 8,447 s each on 4 vCPUs (AMD EPYC).", "r²SCAN+rVV10 relaxation in VASP, 6 runs (123 to 128 atoms): 429 to 1,356 s each on 16 vCPUs (AMD EPYC).", "r²SCAN response to a field in VASP, 3 runs (126 to 128 atoms): 1,359 to 2,765 s each on 16 vCPUs (AMD EPYC).", "a step, with no result, 2 runs: 4,764 to 7,364 s each on 16 vCPUs (AMD EPYC, Intel Xeon).", "r²SCAN+rVV10 elastic constants in VASP, 6 runs (123 to 128 atoms): 654 to 1,359 s each on 16 vCPUs (AMD EPYC, Intel Xeon).", "HSE06 levels in VASP, 4 runs (126 to 128 atoms): 104 to 669 s each on 16 vCPUs (AMD EPYC).", "r²SCAN optical spectrum in VASP, 4 runs (126 to 128 atoms): 292 to 794 s each on 16 vCPUs (AMD EPYC, Intel Xeon).", "r²SCAN+rVV10 force constants in VASP (128 atoms): 816 s on 16 vCPUs (AMD EPYC).", "r²SCAN response to a field in VASP, with no result: 51 s on 16 vCPUs (AMD EPYC)."]}